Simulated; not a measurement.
{"formula": "Li3PuTi2Se6", "space_group": "C2/m", "property": "orbital make-up of the electronic states", "method": {"name": "r²SCAN, with Löwdin's projections of the states", "program": "our DFT code", "known_error": "In our tests on 61 crystals, our DFT code and VASP agreed within 0.05 eV on a centre and 1 point on a share nine times in ten, but another choice of orbitals often changes a share by 10 to 60% of itself, and typically moves a centre by 0.1 eV, or by 0.3 for an early metal's d and 0.7 for a metal's p."}, "notes": ["Our DFT code projects the states on free atoms' orbitals, made orthogonal by Löwdin's method, and our own script averages over energy, so counts and shares are approximate.", "A shell's centre is the mean energy of the middle 80% of its filled states, over all its element's atoms, and its marks are the means around their 10% and 90% points. Its count includes its share of the bonds, so a formally empty shell has one too.", "Energies are from the Fermi level, and states are counted down to −12 eV, or −17 for Pu 6d, Ti 3d and Se 4p. A shell may have gaps between its marks, so its centre is a mean and needn't be a level. Weight in a distant band can pull a mark far out, and the centre too.", "In reality the 5f states of Pu are much changed by spin–orbit coupling and by correlation, which are left out, so their figures are only a rough guide.", "Densities of states are of both spins, and are converged to about 5%, except beside narrow peaks and in dips. Those at the Fermi level are averaged over about 0.1 eV, so beside a steep edge they take in its tail.", "The rest of the states lies in shells that aren't named, such as most elements' outer s, or in no orbital, as between the atoms. Most metals' empty p shells aren't projected on, so their neighbours' counts and shares take in part of that weight.", "The d shell of Pu is wide enough to take in part of the neighbours' states, so its weight in the filled states and at the Fermi level can be too high.", "These states are calculated without spin–orbit coupling, which would split Se 4p.", "The remaining notes are on the crystal's structure and ground state.", "A partly filled 5f shell has several states in r²SCAN, and a calculation can end in one that is up to 0.1 eV per atom above the lowest, with another gap and another ranking of the magnetic orders.", "r²SCAN puts the filled 5f levels of plutonium too high and the empty ones too low, which can close a gap, and then makes its magnetic order unreliable.", "Without a U, r²SCAN can turn an insulating sulfide or selenide with moments into a metal, as r²SCAN did GaV₄S₈ in our tests, though most such metals had no gap in HSE06 either.", "r²SCAN can give a metal moments that are too large, or that the real one lacks, and can choose the wrong order."], "caution": "The crystal's structure or ground state is in some doubt; see the notes after the results.", "structure": {"cell": {"a": 6.672, "b": 11.669, "c": 6.804, "beta": 109.35}, "sites": [["Li", "2a", 0, 0, 0], ["Li", "4g", 0, 0.336, 0], ["Pu", "2d", 0, 0.5, 0.5], ["Ti", "4h", 0, 0.1647, 0.5], ["Se", "4i", 0.2243, 0, 0.7457], ["Se", "8j", 0.2436, 0.1807, 0.2607]], "relaxed_in": "r²SCAN", "starting_structure": "a calculated one from the Alexandria database"}, "values": {"filled_shells": {"Pu 6d": {"electrons_per_atom": 2.2, "centre_eV": null, "lower_mark_eV": null, "upper_mark_eV": -2.2}, "Pu 5f": {"electrons_per_atom": 5.4, "centre_eV": -0.94, "lower_mark_eV": -2.4, "upper_mark_eV": -0.4}, "Ti 3d": {"electrons_per_atom": 2.6, "centre_eV": -2.38, "lower_mark_eV": -5.9, "upper_mark_eV": -0.2}, "Se 4p": {"electrons_per_atom": 4.8, "centre_eV": -3.32, "lower_mark_eV": -4.8, "upper_mark_eV": -1.9}}, "states_at_the_fermi_level_per_eV_per_atom": 0.17, "mean_states_per_eV_per_atom_in_ranges_from_the_fermi_level": {"−1.5 to 0 eV": 0.4, "−0.3 to 0 eV": 0.38, "0 to 0.3 eV": 0.18, "0 to 1.5 eV": 0.52}, "shares_at_the_fermi_level_percent": {"Ti 3d": 66, "Pu 5f": 16, "Se 4p": 12, "Pu 6d": 4, "the rest": 3}, "states_at_the_fermi_level_per_eV_per_atom_of_its_element": {"Pu 6d": 0.075, "Pu 5f": 0.31, "Ti 3d": 0.66, "Se 4p": 0.04}}, "ground_state": {"method": "r²SCAN", "program": "our DFT code", "energy_above_hull_meV_per_atom": 33, "magnetic_order": "ferromagnetic", "kind_of_order_is_decided_in_this_method": false}, "notes_on_the_results": {"notes": ["Part of Pu 6d lies far down, among the s bands, which pull its lower mark down to −13.5 eV, and can pull its centre too, which comes out at −5.50 eV, so neither is given as a value.", "Within 1.5 eV of the Fermi level the density of states, per eV and atom and averaged over about 0.1 eV, is highest (0.80) at +1.00 eV. It stays above half of that from +0.28 to +1.28 eV. Within 1.5 eV of the Fermi level it is lowest (0.10) at −0.90 eV.", "The remaining notes are on the crystal's structure and ground state.", "The ground state's moments on plutonium are the spins alone, without the orbital moments that spin–orbit coupling brings. The real moments on plutonium, and their order, may be quite different, or they may vanish.", "The magnetic order is undecided, since the lowest states are too close to rank with confidence.", "Spin–orbit coupling takes the ground state's density of states at the Fermi level from 0.17 to 0.12 per eV per atom."]}, "run_times": {"this_property": ["Our DFT code, r²SCAN single point with density of states (12 atoms, 294 k-points, 1,440-point k-mesh for the density of states, spin-polarised): 4.8 min on 16 vCPUs (Intel Xeon)."]}}